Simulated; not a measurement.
{"material": "amorphous SiO₂/largely crystalline HfO₂ with an oxide layer of 75% Ba and 25% Ga", "family": "dipole layers between amorphous silica and largely crystalline hafnia", "design": {"dopant": "Ba", "codopant": "Ga", "share": 25}, "added_cations_1e14_per_cm2": {"Ba": 5.44, "Ga": 1.81}, "method": "Learned potentials made this structure. NEP89 quenched the two films, and PET-MAD relaxed them, and then, with every mass set to 25 u, melted the middle of the stack at 5000 K, held it at 3200 K for 4.5 ps, cooled it to 1400 K in 9 ps and then to 100 K, and relaxed it. r²SCAN at 500 eV (PAW, Γ point, dipole correction) then relaxed it for up to 12 steps, towards 0.12 eV/Å. Atoms tagged 0 stayed where the potentials put them, and those tagged 2 moved as one body. The undoped stacks' and crystalline oxides' values were calculated beforehand in the DFT code, with the same PAW files. A threshold shift is the vacuum step of a blank, which is the same stack with a layer of HfO₂, less this stack's.", "check_against_measurements": "This method missed its check: for six elements, differences between mean shifts were 0.32 V off, where 0.25 was allowed and predicting no change gives 0.44. That supports a large change's direction, and not its size. The other quantities are unchecked. No measured shift was compared for Ba. No measured shift was compared for Ga.", "limits": "There is no silicon channel, gate metal or fixed charge, and the layer was put at the interface by hand. The potentials have no explicit long-range electrostatics. PET-MAD's energies favour large dipoles more than r²SCAN's do, so it probably exaggerates differences between layers. The slab's free faces can set its gap. The melt's height is fixed by an assumed volume for each oxide, which the added thickness mostly repeats.", "note": "This is one small glass. Its step scatters from glass to glass by 0.6 to 1.2 V, depending on the layer, so only the mean of many is a prediction. A state's shares are as the DFT code divides it among the atoms, and another division would give other shares.", "zero_of_the_shifts": "The blank only adds HfO₂ to HfO₂, which should shift nothing, yet its vacuum step lies 0.26 ± 0.05 V from that of the stack with no layer, for an unknown cause. So the zero of these shifts is unsure by about that much, and those from the blank were mostly more negative than the measured ones.", "threshold_shift_of_all_cells_V": {"mean": -0.986, "standard_error": 0.088, "cells": 128, "mean_from_the_stack_with_no_layer": -0.721}, "r2SCAN": {"vacuum_step_hafnia_less_silica_eV": 0.441, "slab_gap_eV": 1.692, "highest_filled_state_shares": {"O": 0.43, "Si": 0.0, "Hf": 0.03, "Ba": 0.09, "Ga": 0.45}, "lowest_empty_state_shares": {"O": 0.73, "Si": 0.18, "Hf": 0.0, "Ba": 0.08, "Ga": 0.01}, "threshold_shift_V": -2.385, "largest_force_left_eV_per_angstrom": 1.933, "dopants": {"Ba": {"effective_coordination_number": 4.92, "oxygen_bond_angstrom": 2.677, "share_of_its_oxygens_on_Si": 0.54, "share_of_its_oxygens_on_Hf": 0.46}, "Ga": {"effective_coordination_number": 2.93, "oxygen_bond_angstrom": 1.899, "share_of_its_oxygens_on_Si": 0.33, "share_of_its_oxygens_on_Hf": 0.33}}, "Si_O_Si_bridges": 43, "oxygens_on_one_Si": 10, "O_O_bonds": 1}, "structure_from_the_learned_potentials": {"cell_angstrom": [10.5, 10.5, 30.0], "elements": "O O O O O Si Si O Si Si Si Si O O O O O O Si O O O Si O Si Si O Si Si O O O O O O Si O O O O Si O O O O Si Si Si O O O Si Si Si O O O O O O O Si O O O Si O O Si Si O O Hf Hf O Hf Hf O Hf O O O O O Hf O O O O Hf O O Hf Hf Hf Hf Hf O Hf O O Hf Hf O O O O O O O O Hf O O Hf O Hf O O O O O Hf O O Hf O O O O O Hf O O O O Hf O Hf O O O Hf O O Ba O O Ba Ba O Ba Ga O O Ba O Ga Ba O O", "tags": "11100010101011010011110001001100010111001110101101010011110111000111000021212112221112111112212111112221211122222222222121111112212221112112122211111111111111111", "positions_angstrom": [[9.436, 9.779, 10.755], [1.582, 7.581, 10.362], [9.179, 9.834, 13.455], [3.056, 2.138, 5.571], [9.836, 2.84, 7.863], [6.588, 8.017, 8.82], [9.318, 6.225, 12.469], [6.633, 6.939, 7.616], [2.897, 8.188, 9.661], [5.746, 5.693, 7.128], [5.567, 3.663, 11.671], [9.728, 3.36, 6.309], [10.223, 8.169, 8.843], [3.975, 2.701, 16.324], [7.892, 8.933, 8.666], [7.198, 9.281, 18.87], [4.562, 0.267, 6.738], [6.863, 2.815, 7.803], [6.464, 6.721, 11.739], [9.243, 2.82, 11.652], [5.992, 5.206, 11.492], [6.49, 7.429, 10.3], [1.737, 2.535, 6.404], [1.404, 1.349, 7.48], [3.181, 6.99, 6.984], [0.253, 6.909, 9.73], [0.522, 5.616, 8.812], [4.098, 9.515, 7.604], [10.125, 10.001, 12.216], [2.532, 0.382, 16.97], [2.936, 9.624, 8.756], [5.341, 8.984, 8.494], [10.031, 4.957, 6.434], [0.393, 0.955, 12.284], [1.696, 6.51, 6.582], [0.27, 2.353, 11.464], [3.846, 8.528, 10.929], [2.757, 7.337, 13.083], [3.284, 7.019, 8.618], [5.412, 4.876, 8.489], [3.871, 1.295, 17.085], [0.619, 1.866, 9.941], [4.101, 3.412, 12.332], [1.871, 3.975, 7.173], [2.604, 1.748, 13.735], [6.883, 3.196, 6.209], [1.282, 7.924, 13.506], [2.653, 3.245, 13.221], [3.531, 8.483, 6.482], [1.445, 3.34, 12.014], [0.426, 2.668, 5.448], [4.015, 8.227, 12.55], [5.512, 3.273, 8.604], [0.095, 1.511, 8.436], [9.82, 6.344, 10.932], [7.886, 7.014, 12.477], [0.983, 9.093, 12.408], [1.334, 8.418, 15.022], [6.562, 4.777, 6.079], [8.901, 4.806, 13.135], [8.572, 2.444, 14.363], [9.292, 9.465, 9.162], [9.449, 0.382, 8.338], [4.343, 6.039, 6.403], [8.344, 2.953, 5.601], [8.378, 3.237, 13.002], [5.483, 2.901, 10.202], [5.399, 7.4, 12.74], [0.892, 5.282, 7.274], [4.426, 1.811, 6.362], [4.299, 2.592, 7.785], [5.72, 2.302, 5.513], [7.393, 1.77, 24.122], [0.351, 2.741, 20.395], [2.14, 0.627, 24.541], [0.454, 8.011, 20.422], [3.892, 1.777, 24.121], [5.656, 9.397, 20.873], [9.218, 0.145, 19.011], [2.137, 5.88, 24.549], [0.39, 3.03, 22.542], [9.14, 8.32, 24.49], [4.805, 5.45, 15.976], [0.492, 9.337, 18.901], [3.841, 2.786, 20.472], [5.645, 0.626, 24.544], [3.828, 4.103, 18.932], [5.855, 6.869, 20.299], [0.358, 1.344, 18.712], [7.409, 2.773, 20.412], [6.531, 8.342, 15.972], [0.388, 5.555, 22.734], [3.888, 7.03, 24.119], [2.067, 0.138, 19.137], [9.141, 9.688, 23.012], [5.471, 5.286, 19.065], [7.444, 8.083, 20.508], [5.606, 4.147, 20.828], [9.181, 5.449, 19.293], [9.097, 6.872, 20.697], [9.138, 5.878, 24.552], [0.39, 1.773, 24.122], [5.642, 9.691, 23.016], [5.627, 1.628, 20.584], [5.64, 5.882, 24.548], [2.18, 9.391, 20.838], [5.3, 0.509, 16.951], [2.119, 4.136, 20.838], [7.393, 0.305, 22.724], [5.64, 3.068, 24.496], [9.141, 3.065, 24.504], [2.139, 9.694, 23.012], [2.137, 8.321, 24.485], [0.389, 8.281, 22.532], [7.391, 7.027, 24.121], [0.389, 0.308, 22.726], [9.14, 4.437, 23.029], [7.4, 3.028, 22.543], [5.636, 8.323, 24.491], [3.923, 9.397, 18.905], [3.891, 8.282, 22.532], [0.269, 4.149, 18.935], [2.109, 5.403, 19.124], [2.187, 6.878, 20.61], [9.006, 9.894, 17.055], [5.664, 0.187, 19.166], [0.402, 6.62, 18.858], [7.395, 8.277, 22.534], [3.889, 5.554, 22.736], [2.112, 1.6, 20.567], [3.894, 0.308, 22.728], [5.64, 4.442, 23.026], [2.142, 3.068, 24.496], [5.775, 5.062, 17.023], [9.092, 4.148, 20.903], [7.4, 1.386, 18.739], [0.388, 7.029, 24.118], [7.413, 4.262, 18.903], [3.92, 8.014, 20.391], [9.139, 0.622, 24.542], [9.139, 9.432, 20.746], [7.392, 5.554, 22.735], [2.137, 4.441, 23.025], [3.892, 3.03, 22.539], [3.882, 6.645, 18.769], [4.026, 8.044, 16.434], [8.291, 6.862, 18.04], [3.881, 1.474, 18.76], [0.456, 0.573, 15.301], [6.787, 9.912, 14.152], [4.22, 9.628, 13.259], [6.912, 2.797, 16.484], [7.77, 8.482, 17.233], [6.774, 3.048, 12.58], [9.124, 1.64, 20.558], [0.008, 6.613, 16.261], [0.016, 6.833, 13.408], [3.254, 4.378, 16.017], [3.214, 0.72, 11.48], [2.077, 5.338, 17.033], [2.506, 4.396, 14.323]]}, "structure_after_r2SCAN": {"cell_angstrom": [10.5, 10.5, 30.0], "elements": "O O O O O Si Si O Si Si Si Si O O O O O O Si O O O Si O Si Si O Si Si O O O O O O Si O O O O Si O O O O Si Si Si O O O Si Si Si O O O O O O O Si O O O Si O O Si Si O O Hf Hf O Hf Hf O Hf O O O O O Hf O O O O Hf O O Hf Hf Hf Hf Hf O Hf O O Hf Hf O O O O O O O O Hf O O Hf O Hf O O O O O Hf O O Hf O O O O O Hf O O O O Hf O Hf O O O Hf O O Ba O O Ba Ba O Ba Ga O O Ba O Ga Ba O O", "tags": "11100010101011010011110001001100010111001110101101010011110111000111000021212112221112111112212111112221211122222222222121111112212221112112122211111111111111111", "positions_angstrom": [[9.442, 9.814, 10.736], [1.548, 7.597, 10.328], [9.04, 9.972, 13.41], [3.056, 2.138, 5.571], [9.836, 2.84, 7.863], [6.588, 8.017, 8.82], [9.236, 6.307, 12.352], [6.633, 6.939, 7.616], [2.886, 8.193, 9.67], [5.746, 5.693, 7.128], [5.606, 3.671, 11.613], [9.728, 3.36, 6.309], [10.226, 8.208, 8.79], [3.909, 2.957, 16.102], [7.892, 8.933, 8.666], [7.074, 9.568, 18.602], [4.562, 0.267, 6.738], [6.863, 2.815, 7.803], [6.417, 6.683, 11.698], [9.24, 2.872, 11.543], [6.161, 5.146, 11.333], [6.422, 7.433, 10.274], [1.737, 2.535, 6.404], [1.404, 1.349, 7.48], [3.181, 6.99, 6.984], [0.222, 6.942, 9.68], [0.522, 5.616, 8.812], [4.098, 9.515, 7.604], [10.05, 10.089, 12.237], [2.35, 0.663, 16.736], [2.936, 9.624, 8.756], [5.341, 8.984, 8.494], [10.031, 4.957, 6.434], [0.367, 1.022, 12.266], [1.696, 6.51, 6.582], [0.273, 2.397, 11.423], [3.816, 8.509, 10.934], [2.648, 7.377, 13.055], [3.284, 7.019, 8.618], [5.412, 4.876, 8.489], [3.697, 1.549, 16.845], [0.631, 1.872, 9.909], [4.12, 3.56, 12.213], [1.871, 3.975, 7.173], [2.716, 1.877, 13.628], [6.883, 3.196, 6.209], [1.193, 7.99, 13.475], [2.673, 3.375, 13.115], [3.531, 8.483, 6.482], [1.454, 3.389, 11.912], [0.426, 2.668, 5.448], [3.982, 8.15, 12.562], [5.512, 3.273, 8.604], [0.095, 1.511, 8.436], [9.69, 6.418, 10.795], [7.811, 7.076, 12.418], [0.905, 9.168, 12.383], [1.162, 8.399, 14.993], [6.562, 4.777, 6.079], [8.849, 4.875, 12.986], [8.66, 2.601, 14.295], [9.286, 9.481, 9.173], [9.449, 0.382, 8.338], [4.343, 6.039, 6.403], [8.344, 2.953, 5.601], [8.389, 3.295, 12.901], [5.518, 2.856, 10.166], [5.228, 7.145, 12.642], [0.892, 5.282, 7.274], [4.426, 1.811, 6.362], [4.299, 2.592, 7.785], [5.72, 2.302, 5.513], [7.151, 2.026, 23.878], [0.14, 3.003, 20.119], [1.898, 0.883, 24.298], [0.146, 8.321, 20.137], [3.65, 2.033, 23.878], [5.433, 9.699, 20.614], [8.912, 0.452, 18.74], [1.895, 6.136, 24.306], [0.147, 3.286, 22.299], [8.898, 8.576, 24.247], [4.721, 5.721, 15.805], [0.221, 9.655, 18.576], [3.651, 3.077, 20.206], [5.402, 0.882, 24.301], [3.672, 4.453, 18.747], [5.362, 7.162, 20.478], [0.153, 1.648, 18.482], [7.144, 3.004, 20.183], [6.335, 8.528, 15.941], [0.145, 5.812, 22.491], [3.645, 7.286, 23.875], [1.831, 0.428, 18.885], [8.898, 9.944, 22.769], [5.374, 5.737, 18.973], [7.154, 8.299, 20.201], [5.438, 4.431, 20.611], [8.887, 5.732, 19.189], [8.939, 7.158, 20.566], [8.895, 6.134, 24.308], [0.147, 2.029, 23.878], [5.399, 9.947, 22.773], [5.364, 1.885, 20.381], [5.397, 6.138, 24.305], [1.874, 9.699, 20.594], [5.097, 0.725, 16.694], [1.876, 4.42, 20.599], [7.15, 0.561, 22.48], [5.397, 3.325, 24.253], [8.898, 3.321, 24.261], [1.897, 9.95, 22.769], [1.894, 8.577, 24.241], [0.147, 8.538, 22.288], [7.148, 7.283, 23.878], [0.147, 0.564, 22.483], [8.897, 4.693, 22.786], [7.157, 3.284, 22.299], [5.394, 8.579, 24.247], [3.666, 9.702, 18.682], [3.648, 8.538, 22.289], [0.032, 4.429, 18.682], [1.904, 5.679, 18.912], [1.893, 7.177, 20.33], [8.535, 10.777, 16.72], [5.461, 0.407, 18.929], [0.073, 6.882, 18.578], [7.152, 8.533, 22.291], [3.647, 5.811, 22.492], [1.922, 1.894, 20.306], [3.651, 0.564, 22.485], [5.398, 4.699, 22.783], [1.899, 3.324, 24.253], [5.628, 5.342, 16.812], [8.869, 4.414, 20.682], [7.096, 1.671, 18.575], [0.146, 7.285, 23.875], [7.235, 4.376, 18.65], [3.652, 8.301, 20.169], [8.896, 0.878, 24.299], [8.898, 9.684, 20.506], [7.15, 5.81, 22.492], [1.895, 4.697, 22.782], [3.649, 3.286, 22.296], [3.706, 6.955, 18.556], [3.885, 8.371, 16.305], [7.172, 6.867, 18.74], [3.704, 1.782, 18.497], [0.154, 0.699, 15.409], [6.741, 10.307, 14.506], [4.265, 9.53, 13.28], [6.774, 3.061, 16.405], [7.901, 8.477, 16.923], [6.778, 3.022, 12.539], [8.898, 1.919, 20.295], [-0.118, 6.304, 15.935], [-0.035, 6.881, 13.228], [3.203, 4.626, 15.861], [3.187, 0.664, 11.629], [1.974, 5.486, 16.855], [2.457, 4.557, 14.146]]}, "run_times": ["melt and quench of 2 cells with the learned potential PET-MAD, 64 runs (161 atoms): 2,061 to 5,702 s each on 4 vCPUs (AMD EPYC, Intel Xeon).", "r²SCAN relaxation, 128 runs (161 atoms): 118 to 1,322 s each on 16 vCPUs (AMD EPYC, Intel Xeon).", "HSE06 single point, 4 runs (161 atoms): 533 to 965 s each on 16 vCPUs (AMD EPYC, Intel Xeon)."]}